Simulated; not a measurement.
{"formula": "LiNbRuSn", "space_group": "F-43m", "property": "orbital make-up of the electronic states", "method": {"name": "r²SCAN, with Löwdin's projections of the states", "program": "our DFT code", "known_error": "In our tests on 61 crystals, our DFT code and VASP agreed within 0.05 eV on a centre and 1 point on a share nine times in ten, but another choice of orbitals often changes a share by 10 to 60% of itself, and typically moves a centre by 0.1 eV, or by 0.3 for an early metal's d and 0.7 for a metal's p."}, "notes": ["Our DFT code projects the states on free atoms' orbitals, made orthogonal by Löwdin's method, and our own script averages over energy, so counts and shares are approximate.", "A shell's centre is the mean energy of the middle 80% of its filled states, over all its element's atoms, and its marks are the means around their 10% and 90% points. Its count includes its share of the bonds, so a formally empty shell has one too.", "Energies are from the valence-band top, and states are counted down to −12 eV, or −17 for Nb 4d, Sn 5s and Sn 5p. A shell may have gaps between its marks, so its centre is a mean and needn't be a level. Weight in a distant band can pull a mark far out, and the centre too.", "The shares of the highest filled and the lowest empty state are means over any states that are degenerate with them. Those within 0.3 eV can differ, since a flatter band nearby can outweigh that state.", "The rest of the states lies in shells that aren't named, such as most elements' outer s, or in no orbital, as between the atoms. Most metals' empty p shells aren't projected on, so their neighbours' counts and shares take in part of that weight.", "These states are calculated without spin–orbit coupling, which would split Sn 5p.", "The remaining notes are on the crystal's structure and ground state.", "In an intermetallic compound, boride, carbide or silicide of a transition metal, the gap in r²SCAN can be too wide as well as too narrow."], "structure": {"cell": {"a": 6.305}, "sites": [["Li", "4a", 0, 0, 0], ["Nb", "4c", 0.25, 0.25, 0.25], ["Ru", "4b", 0.5, 0.5, 0.5], ["Sn", "4d", 0.75, 0.75, 0.75]], "relaxed_in": "r²SCAN", "starting_structure": "a calculated one from the Alexandria database"}, "values": {"filled_shells": {"Nb 4d": {"electrons_per_atom": 4.3, "centre_eV": -2.06, "lower_mark_eV": -4.7, "upper_mark_eV": -0.6}, "Ru 4d": {"electrons_per_atom": 7.5, "centre_eV": -2.33, "lower_mark_eV": -4.1, "upper_mark_eV": -0.9}, "Sn 5s": {"electrons_per_atom": 1.2, "centre_eV": -8.27, "lower_mark_eV": -9.0, "upper_mark_eV": -5.2}, "Sn 5p": {"electrons_per_atom": 3.0, "centre_eV": -3.16, "lower_mark_eV": -4.8, "upper_mark_eV": -0.7}}, "shares_within_0.3_eV_of_the_valence_band_top_percent": {"Ru 4d": 45, "Nb 4d": 32, "Sn 5p": 16, "the rest": 7}, "shares_within_0.3_eV_of_the_conduction_band_bottom_percent": {"Nb 4d": 90, "Sn 5p": 4, "Ru 4d": 3, "the rest": 3}, "shares_of_the_highest_filled_state_percent": {"Ru 4d": 51, "Nb 4d": 31, "Sn 5p": 11, "the rest": 7}, "shares_of_the_lowest_empty_state_percent": {"Nb 4d": 99, "the rest": 1}}, "ground_state": {"method": "r²SCAN", "program": "our DFT code", "energy_above_hull_meV_per_atom": 0, "magnetic_order": "none"}, "run_times": {"this_property": ["Our DFT code, r²SCAN single point with density of states (4 atoms, 8×8×8 k-mesh, 15×15×15 k-mesh for the density of states): 30 s on 4 vCPUs (Intel Xeon)."]}}